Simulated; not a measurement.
{"formula": "Cs2KPBr6", "space_group": "P2_1/c", "property": "electric field gradients and quadrupole couplings", "method": {"name": "r²SCAN+rVV10", "program": "dft", "known_error": "In our tests on 74 crystals, 83 quadrupole couplings of various elements lay typically 10% from the measured ones, and within 25% four times in five, though small ones can be far off."}, "notes": ["The gradients are for atoms at rest. Vzz is the tensor's principal value of largest size. A coupling is the size of eQVzz/h, for the isotope's tabulated quadrupole moment Q (Stone, IAEA, INDC(NDS)-0833, 2021). A site's number counts its element's sites in the structure's order.", "The remaining notes are on the crystal's structure and ground state.", "The gap of a halide in r²SCAN+rVV10 is typically 25 to 35% too narrow, by our tests."], "caution": "Some of these results are doubtful; see the notes after them.", "structure": {"cell": {"a": 8.01, "b": 7.873, "c": 13.832, "beta": 125.52}, "sites": [["Cs", "4e", 0.252, 0.0189, 0.7499], ["K", "2a", 0, 0, 0], ["P", "2d", 0.5, 0, 0.5], ["Br", "4e", 0.235, -0.0069, 0.2732], ["Br", "4e", 0.2756, 0.7056, 0.0228], ["Br", "4e", 0.313, 0.2472, 0.0147]], "relaxed_in": "r²SCAN+rVV10", "starting_structure": "a calculated one from the Alexandria database"}, "values": {"sites": {"Cs": {"Vzz_1e21_V_per_m2": 1.96, "asymmetry": 0.9, "isotope": "133Cs", "quadrupole_coupling_size_MHz": 0.163, "highest_NQR_line_MHz": 0.032}, "K": {"Vzz_1e21_V_per_m2": 0.22, "asymmetry": 0.39, "isotope": "39K", "quadrupole_coupling_size_MHz": 0.32, "highest_NQR_line_MHz": 0.164}, "P": {"Vzz_1e21_V_per_m2": -0.037, "asymmetry": 0.33}, "Br1": {"Vzz_1e21_V_per_m2": 31.7, "asymmetry": 0.02, "Vzz_axis": "towards a neighbouring P", "isotope": "79Br", "quadrupole_coupling_size_MHz": 237, "highest_NQR_line_MHz": 118}, "Br2": {"Vzz_1e21_V_per_m2": 31.8, "asymmetry": 0.04, "Vzz_axis": "towards a neighbouring P", "isotope": "79Br", "quadrupole_coupling_size_MHz": 237, "highest_NQR_line_MHz": 119}, "Br3": {"Vzz_1e21_V_per_m2": 31.7, "asymmetry": 0.03, "Vzz_axis": "towards a neighbouring P", "isotope": "79Br", "quadrupole_coupling_size_MHz": 237, "highest_NQR_line_MHz": 118}}}, "ground_state": {"method": "r²SCAN+rVV10", "program": "dft", "energy_above_hull_meV_per_atom": 58, "magnetic_order": "none"}, "notes_on_the_results": {"notes": ["By Löwdin's projections, Br1's p orbital along the axis of Vzz holds 1.60 electrons, and the two across it 1.89 each on average; Br2's p orbital along the axis of Vzz holds 1.60 electrons, and the two across it 1.89 each on average; Br3's p orbital along the axis of Vzz holds 1.60 electrons, and the two across it 1.89 each on average. These counts move charge from anions to cations, so they compare only between sites with like neighbours, and to about 0.03 electron. In our tests such counts followed large changes of a gradient, but not always those of about 10%.", "Where the asymmetry is near 1, Vzz's sign and axis say little."]}, "run_times": {"this_property": ["r²SCAN+rVV10 single point with electric field gradients (20 atoms, 60 k-points): 18 s on 16 vCPUs (Intel Xeon).", "r²SCAN+rVV10 single point (20 atoms, 60 k-points): 25 s on 16 vCPUs (Intel Xeon).", "Together these used 11 vCPU-minutes."]}}